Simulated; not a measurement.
{"formula": "La3Rh8Bi", "space_group": "R3m", "property": "electric field gradients and quadrupole couplings", "method": {"name": "r²SCAN", "program": "dft", "known_error": "In our tests on 74 crystals, 83 quadrupole couplings of various elements lay typically 10% from the measured ones, and within 25% four times in five, though small ones can be far off."}, "notes": ["The gradients are for atoms at rest. Vzz is the tensor's principal value of largest size. A coupling is the size of eQVzz/h, for the isotope's tabulated quadrupole moment Q (Stone, IAEA, INDC(NDS)-0833, 2021, and for Bi arXiv:2503.19488). A site's number counts its element's sites in the structure's order. The gradients are calculated with harder PAW data than usual, which can change the gradients at elements other than Bi by about a tenth.", "Spin–orbit coupling is left out, which can move the gradients at and beside Bi. In our tests it moved some heavy elements' by next to nothing, and Bi's in Bi₂Se₃ by over half."], "values": {"sites": {"La1": {"Vzz_1e21_V_per_m2": 8.52, "asymmetry": 0.0, "isotope": "139La", "quadrupole_coupling_size_MHz": 42.4, "highest_NQR_line_MHz": 9.09}, "La2": {"Vzz_1e21_V_per_m2": 0.71, "asymmetry": 0.0, "isotope": "139La", "quadrupole_coupling_size_MHz": 3.54, "highest_NQR_line_MHz": 0.76}, "La3": {"Vzz_1e21_V_per_m2": -6.17, "asymmetry": 0.0, "isotope": "139La", "quadrupole_coupling_size_MHz": 30.8, "highest_NQR_line_MHz": 6.59}, "Rh1": {"Vzz_1e21_V_per_m2": -5.0, "asymmetry": 0.0}, "Rh2": {"Vzz_1e21_V_per_m2": -8.75, "asymmetry": 0.0}, "Rh3": {"Vzz_1e21_V_per_m2": -8.1, "asymmetry": 0.29}, "Rh4": {"Vzz_1e21_V_per_m2": -7.2, "asymmetry": 0.24}, "Bi": {"Vzz_1e21_V_per_m2": -4.68, "asymmetry": 0.0, "Vzz_axis": "along c (towards a neighbouring La)", "isotope": "209Bi", "quadrupole_coupling_size_MHz": 47.8, "highest_NQR_line_MHz": 7.96}}}, "structure": {"cell": {"a": 5.405, "c": 26.404}, "sites": [["La", "3a", 0, 0, 0], ["La", "3a", 0, 0, 0.1262], ["La", "3a", 0, 0, 0.5058], ["Rh", "3a", 0, 0, 0.3133], ["Rh", "3a", 0, 0, 0.8139], ["Rh", "9b", 0.1671, 0.8329, 0.3965], ["Rh", "9b", 0.167, 0.833, 0.8982], ["Bi", "3a", 0, 0, 0.6305]], "relaxed_in": "r²SCAN", "starting_structure": "a calculated one from the Alexandria database"}, "ground_state": {"method": "r²SCAN", "program": "dft", "energy_above_hull_meV_per_atom": 51, "magnetic_order": "none"}, "notes_on_the_results": {"notes": ["By Löwdin's projections, Bi's p orbital along the axis of Vzz holds 0.99 electrons, and the two across it 0.98 each on average. These counts move charge from anions to cations, so they compare only between sites with like neighbours, and to about 0.03 electron. In our tests an imbalance of under 0.2 electron followed the gradient poorly.", "At La1, La2, La3, Rh1, Rh2, Rh3 and Rh4, a coarser mesh of k-points may change the gradient by up to a quarter, or by 0.04 × 10²¹ V/m² where it is small."]}, "run_times": {"this_property": ["r²SCAN single point with electric field gradients (12 atoms, 864 k-points, 800 eV cutoff): 98 s on 16 vCPUs (AMD EPYC).", "r²SCAN single point with electric field gradients (12 atoms, 500 k-points, 800 eV cutoff): 4.1 min on 4 vCPUs (AMD EPYC).", "r²SCAN single point (12 atoms, 500 k-points): 71 s on 4 vCPUs (AMD EPYC).", "Together these used 47 vCPU-minutes."]}}